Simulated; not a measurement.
{"formula": "La2MgCrO6", "space_group": "C2/m", "property": "magnetic ordering temperature, exchange couplings and magnons", "method": {"name": "r²SCAN+U (U = 1 eV on Cr) fit to collinear orders' energies, with a classical Monte Carlo", "program": "The DFT code and UppASD 6.0.2", "known_error": "On oxides and fluorides with a U it was mostly too low, and came within a quarter of the measured ordering temperature for 7 of 9 in our first test but only 1 of 11 in a second, where it gave 0.1 to 2 times the measured one, and it was far too high for a ferromagnetic iodide."}, "notes": ["The couplings are from the energies of collinear orders, with the relaxed crystal held. 18 runs were made, in cells of up to 40 atoms. The k-meshes have 45 to 96 points.", "The magnons are from linear spin-wave theory without anisotropy.", "The Curie–Weiss temperature is much rougher than an ordering temperature, and can have the wrong sign where couplings compete.", "A coupling's neighbours are the number of such pairs that an atom of its first site has, on average.", "With the same couplings, quantum spins S would have mean-field and Curie–Weiss temperatures (S + 1)/S times as large as these classical ones.", "With a U the couplings and magnons may still be too strong. Classical spins order too low, which can hide that in the temperature.", "The remaining notes are on the crystal's structure and ground state.", "r²SCAN+U can choose the wrong magnetic order, or give one to a crystal that really has none."], "values": {"neel_temperature_K": 13, "mean_field_temperature_K": 16, "curie_weiss_temperature_K": -8.3, "model_keeps_the_order": true, "magnon_bandwidth_meV": 5.2, "fastest_magnon_speed_km_per_s": 2.1, "slowest_magnon_speed_km_per_s": 1.3, "mean_spins_with_what_they_induce_μB": {"Cr": 2.0}, "chief_couplings": [{"pair": "Cr–Cr", "distance_Å": 5.43, "neighbours": 2, "spins": "parallel", "J_meV": 0.0}, {"pair": "Cr–Cr", "distance_Å": 5.51, "neighbours": 2, "spins": "parallel", "J_meV": 0.5}, {"pair": "Cr–Cr", "distance_Å": 5.51, "neighbours": 4, "spins": "opposed", "J_meV": -0.32}, {"pair": "Cr–Cr", "distance_Å": 5.53, "neighbours": 4, "spins": "opposed", "J_meV": -0.48}, {"pair": "Cr–Cr", "distance_Å": 7.74, "neighbours": 4, "spins": "parallel", "J_meV": 0.01}, {"pair": "Cr–Cr", "distance_Å": 7.87, "neighbours": 2, "spins": "parallel", "J_meV": 0.0}]}, "structure": {"cell": {"a": 9.568, "b": 5.434, "c": 5.515, "beta": 124.71}, "sites": [["La", "4i", 0.2502, 0, 0.7461], ["Mg", "2a", 0, 0, 0], ["Cr", "2d", 0, 0.5, 0.5], ["O", "4i", 0.2559, 0, 0.1812], ["O", "8j", 0.0397, 0.2575, 0.301]], "relaxed_in": "r²SCAN+U (U = 1 eV on Cr)", "starting_structure": "a calculated one from the Alexandria database"}, "ground_state": {"method": "r²SCAN+U", "program": "dft", "energy_above_hull_meV_per_atom": 0, "magnetic_order": "antiferromagnetic"}, "notes_on_the_results": {"notes": ["They are fitted to E = −Σ J e·e over pairs of unit vectors, so a positive J favours parallel spins. There are 6 couplings, out to 7.9 Å, which take in those of longer bonds. The fit misses the energies by 0.00 meV per spin, where those energies span 3.2 meV per spin.", "All of one atom's couplings add up to: Cr +4.23 meV. In such a sum each counts as positive where it favours this order. In the model, parallel spins lie 3.2 meV per spin above this order, with the structure held.", "In the model this order is stable against every small turn, so no spiral, canting or other order lies lower.", "The remaining notes are on the crystal's structure and ground state.", "In our tests on oxides of tetravalent or pentavalent Cr, so narrow a gap in r²SCAN with a U was typically a quarter of HSE06's. So it may be several times too narrow, though the only one that we could set against measurement was too wide."]}, "run_times": {"this_property": ["r²SCAN+U single point, 18 runs (spin-polarised): from 10 s (20 atoms, 90 k-points) to 37 s (40 atoms, 48 k-points) on 16 vCPUs, summing to 6.9 min.", "UppASD, classical Heisenberg Monte Carlo temperature scan with the model's ground state and spin waves (2 spins and 18 couplings per cell, supercells of some thousands of spins): 20 s on 16 vCPUs (Intel Xeon).", "Together these used 1.9 vCPU-hours."]}}